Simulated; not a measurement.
{"material": "amorphous Sn₆₆Zn₃₄ oxide", "family": "amorphous oxide semiconductors", "design": {"base": "Sn", "second": "Zn", "second_percent": 34, "third": null, "third_percent": 0, "fourth": null, "fourth_percent": 0}, "nominal_atomic_percent": {"O": 62.41, "Sn": 24.81, "Zn": 12.78}, "method": "One cell of this glass, which learned potentials quenched from the melt and DFT then relaxed. One cell's values scatter about the glass's. Springs kept the hot anions from pairing. So fast a quench leaves more disorder than a real glass has, and the composition may really crystallise or unmix. VASP then calculated the cells in r²SCAN+rVV10 at one k-point, without spin. A cell counts as relaxed if no force is over 0.15 eV/Å. A learned potential proposes how the ions follow a strain or a field, and directions in which it slides are pinned. That can leave one cell's modulus a fifth too high. The moduli are Voigt's averages, an upper bound. Neighbours are counted within 1.32 times the cation's usual distance to its three nearest anions, and their means are over the cations. The mean bond length averages each kind of bond's median. The formation energy is from the elements' crystals and molecules, whose runs had their own cutoff and k-meshes, with no correction. The electrons' responses are plain r²SCAN's. ε∞ is from our DFT code, by perturbation theory on a 3×3×3 mesh, with the cells as VASP had relaxed them. The ions' part of κ is VASP's, with Born charges from a finite field at one k-point. The spectrum is VASP's, of independent electrons on a 3×3×3 mesh, with the empty bands raised by HSE06's shift. Tauc's line is fitted where α is 30,000 to 200,000 per cm, and no gap is given where it ends well below the cells' lowest transitions. The index is at 633 nm, from our DFT code's ε∞, with that spectrum's dispersion.", "check_against_measurements": {"summary": "Against measurements on dense films and bulk glasses of oxides and oxynitrides, this method's mean error, and its root-mean-square error in a change, were: density 1% low and 5% (45 cases); Young's modulus 18% low and 21% (29 cases); index 1% high and 3% (34 cases); dielectric constant κ 3% low and 37% (76 cases); Tauc gap 13% low and 23% (31 cases, and 1 with no value). Over amorphous materials of all sorts, they were 1% high and 2% for 50 bond lengths, and 1% high and 13% for 53 coordination numbers. No formation energy or thermal conductivity was compared. Those cases had ε∞ from VASP's finite field at one k-point, so the index and κ with our DFT code's ε∞ haven't been compared with measurements.", "properties": {"density": {"bar": "met", "least_change_taken_as_resolved": "12%"}, "Young's modulus": {"bar": "missed, with an error in a change of 21% (23% among films), against a bar of 11% and 64% for predicting no change", "least_change_taken_as_resolved": "26%"}, "refractive index": {"bar": "missed, with an error in a change of 4.1% among films, against a bar of 3.5% and 19% for predicting no change", "least_change_taken_as_resolved": "7%"}, "dielectric constant κ": {"bar": "missed, with an error in a change of 37% (45% among films), against a bar of 15% and 90% for predicting no change", "least_change_taken_as_resolved": "57%"}, "mean bond length": {"bar": "missed, with an error in a change of 2.7% among films, against a bar of 2% and 22% for predicting no change", "least_change_taken_as_resolved": "4%"}, "mean coordination number": {"bar": "missed, with an error in a change of 13% (15% among films), against a bar of 10% and 69% for predicting no change", "least_change_taken_as_resolved": "17%"}}}, "atoms_in_the_cell": {"O": 63, "Sn": 25, "Zn": 13}, "density_g_per_cm3": 6.39, "youngs_modulus_gpa": 129.849, "mean_coordination": 5.421, "mean_bond_length_angstrom": 2.051, "formation_energy_ev_per_atom": -1.706, "static_dielectric_constant": 16.817, "refractive_index": 2.136, "tauc_gap_ev": 2.121, "bulk_modulus_gpa": 128.08, "shear_modulus_gpa": 48.778, "electronic_dielectric_constant": 4.33, "hse06_gap_between_levels_at_gamma_ev": 1.789, "failures": [], "structure_from_the_learned_potential": {"cubic_cell_side_angstrom": 10.799, "positions_angstrom": {"O": [[10.786, 1.909, 4.883], [1.506, 4.975, 4.278], [8.341, 8.043, 9.354], [7.349, 4.946, 4.55], [3.901, 5.703, 0.277], [2.734, 8.343, 10.5], [4.333, 4.432, 2.981], [10.429, 7.114, 2.788], [5.049, 6.902, 5.067], [6.042, 8.063, 10.608], [8.027, 7.372, 3.573], [10.282, 3.338, 0.324], [1.918, 3.674, 1.887], [5.664, 6.761, 2.094], [8.038, 9.105, 5.482], [0.187, 6.016, 8.056], [7.373, 4.386, 1.891], [8.505, 1.3, 1.105], [0.543, 1.422, 2.223], [7.385, 6.776, 6.964], [2.404, 2.262, 4.169], [6.903, 2.003, 9.335], [0.481, 6.303, 10.689], [3.132, 1.433, 0.79], [3.833, 9.546, 1.658], [2.815, 10.056, 4.402], [4.402, 3.042, 9.002], [0.908, 0.565, 10.314], [9.846, 9.231, 7.285], [0.569, 9.234, 4.592], [5.112, 5.791, 7.9], [1.014, 0.741, 7.505], [8.856, 9.337, 0.96], [10.097, 6.756, 5.665], [9.65, 4.028, 3.495], [8.607, 5.165, 9.113], [8.686, 6.466, 0.901], [1.664, 9.109, 7.943], [9.811, 4.19, 6.247], [3.656, 1.196, 6.446], [9.189, 10.23, 3.531], [1.816, 3.928, 9.735], [6.061, 9.764, 3.804], [2.394, 6.87, 5.768], [4.163, 4.538, 5.618], [5.47, 2.756, 1.13], [7.674, 1.948, 3.856], [6.188, 4.949, 10.243], [10.05, 2.835, 8.653], [7.01, 3.77, 6.831], [8.95, 0.171, 9.443], [1.538, 3.703, 6.809], [8.708, 1.526, 6.372], [6.753, 9.943, 8.331], [0.08, 8.744, 9.983], [0.797, 9.5, 1.632], [6.26, 0.546, 6.006], [2.797, 6.421, 8.386], [3.764, 0.098, 9.525], [4.007, 9.285, 6.652], [4.851, 1.219, 3.448], [6.049, 0.102, 0.396], [3.002, 7.2, 2.723]], "Sn": [[5.035, 1.655, 10.296], [2.994, 10.686, 7.741], [5.995, 5.357, 6.086], [2.449, 10.284, 0.371], [4.212, 7.633, 0.987], [0.745, 3.254, 3.452], [8.609, 5.63, 2.844], [7.709, 0.137, 4.706], [9.64, 8.267, 4.402], [5.463, 4.808, 1.414], [3.725, 4.871, 9.222], [3.426, 5.809, 4.145], [10.25, 7.792, 0.907], [8.3, 3.294, 5.2], [9.909, 0.1, 1.795], [4.584, 10.786, 5.028], [0.849, 5.52, 6.11], [1.368, 7.434, 9.213], [1.358, 2.507, 0.404], [10.609, 4.621, 9.601], [10.743, 2.389, 6.85], [7.414, 9.73, 10.278], [7.383, 6.512, 10.177], [10.673, 10.301, 8.7], [7.966, 8.636, 7.41]], "Zn": [[5.348, 10.686, 2.179], [9.012, 5.783, 7.182], [1.92, 8.718, 3.142], [8.919, 2.038, 10.137], [6.19, 7.806, 3.759], [7.308, 2.458, 2.022], [1.909, 8.76, 5.89], [4.049, 7.303, 7.032], [3.681, 2.564, 2.682], [1.344, 0.547, 4.352], [3.126, 2.97, 5.867], [6.943, 3.857, 8.763], [7.215, 1.023, 7.667]]}}, "structure_relaxed_by_dft": {"cubic_cell_side_angstrom": 10.784, "positions_angstrom": {"O": [[10.749, 1.918, 4.868], [1.502, 4.963, 4.269], [8.337, 8.023, 9.339], [7.34, 4.946, 4.541], [3.887, 5.692, 0.268], [2.733, 8.33, 10.48], [4.318, 4.424, 2.979], [10.436, 7.119, 2.788], [5.041, 6.894, 5.065], [6.035, 8.042, 10.598], [8.017, 7.367, 3.557], [10.258, 3.335, 0.332], [1.904, 3.691, 1.869], [5.659, 6.747, 2.096], [8.029, 9.087, 5.473], [0.19, 6.01, 8.044], [7.357, 4.372, 1.883], [8.476, 1.295, 1.114], [0.54, 1.421, 2.213], [7.365, 6.759, 6.95], [2.388, 2.243, 4.162], [6.891, 2.0, 9.332], [0.489, 6.289, 10.677], [3.124, 1.426, 0.795], [3.832, 9.531, 1.663], [2.827, 10.044, 4.397], [4.389, 3.03, 8.989], [0.91, 0.564, 10.291], [9.824, 9.239, 7.272], [0.57, 9.246, 4.587], [5.12, 5.766, 7.899], [1.021, 0.748, 7.496], [8.843, 9.316, 0.959], [10.078, 6.752, 5.653], [9.641, 4.036, 3.493], [8.594, 5.146, 9.104], [8.683, 6.452, 0.901], [1.659, 9.097, 7.928], [9.798, 4.189, 6.244], [3.67, 1.202, 6.447], [9.18, 10.224, 3.526], [1.814, 3.915, 9.713], [6.066, 9.757, 3.808], [2.386, 6.865, 5.749], [4.159, 4.526, 5.613], [5.438, 2.748, 1.131], [7.661, 1.95, 3.857], [6.179, 4.935, 10.234], [10.042, 2.827, 8.641], [6.996, 3.742, 6.806], [8.929, 0.172, 9.439], [1.541, 3.706, 6.801], [8.704, 1.503, 6.36], [6.737, 9.922, 8.321], [0.075, 8.731, 9.966], [0.805, 9.495, 1.627], [6.256, 0.542, 6.014], [2.795, 6.417, 8.358], [3.76, 0.096, 9.511], [4.014, 9.275, 6.649], [4.864, 1.227, 3.443], [6.031, 0.091, 0.39], [2.999, 7.188, 2.71]], "Sn": [[5.022, 1.645, 10.282], [2.988, 10.674, 7.726], [5.987, 5.343, 6.074], [2.446, 10.265, 0.376], [4.209, 7.621, 0.983], [0.744, 3.248, 3.435], [8.582, 5.619, 2.838], [7.722, 0.15, 4.727], [9.631, 8.263, 4.39], [5.447, 4.798, 1.41], [3.711, 4.862, 9.195], [3.417, 5.803, 4.137], [10.246, 7.781, 0.908], [8.301, 3.292, 5.187], [9.887, 0.103, 1.787], [4.59, 10.783, 5.019], [0.846, 5.519, 6.097], [1.366, 7.425, 9.194], [1.355, 2.502, 0.397], [10.588, 4.615, 9.592], [10.736, 2.386, 6.839], [7.4, 9.709, 10.265], [7.379, 6.493, 10.166], [10.655, 10.296, 8.694], [7.95, 8.617, 7.398]], "Zn": [[5.362, 10.666, 2.18], [8.996, 5.773, 7.18], [1.938, 8.716, 3.134], [8.891, 2.047, 10.13], [6.183, 7.806, 3.764], [7.259, 2.438, 2.028], [1.917, 8.753, 5.872], [4.059, 7.306, 7.023], [3.672, 2.551, 2.677], [1.315, 0.527, 4.347], [3.122, 2.96, 5.857], [6.911, 3.851, 8.739], [7.212, 1.03, 7.667]]}}, "run_times": ["melt and quench on the learned potential PET-MAD-S 1.6 (101 atoms): 5,783 s on 16 vCPUs (AMD EPYC).", "r²SCAN response to a field in our DFT code, 4 runs (101 atoms): 28 to 29 s each on one H100."]}